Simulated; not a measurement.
{"formula": "K2NpHfO6", "space_group": "Fm-3m", "property": "effective masses", "method": {"name": "r²SCAN without spin–orbit coupling or phonons, as the bare bands' conductivity masses, averaged over each edge's carriers at 300 K", "program": "The DFT code and BoltzTraP2 26.3.1"}, "notes": ["The distance to the next band is the least at one k-point, among the states within 0.1 eV of the edge.", "The masses are averaged over magnetic domains.", "The moments are held in their order, which a real crystal may have lost at 300 K. Another order, even of nearly the same energy, can halve or double a heavy mass.", "Values are capped at 50 mₑ. A heavier mass is only rough, and the interpolation's noise can make it far too light.", "In reality an actinide's 5f bands are much changed by spin–orbit coupling and by correlation, which are left out, so the figures for any edge that is made of them are only a rough guide.", "The remaining notes are on the crystal's structure and ground state.", "A partly filled 5f shell has several states in r²SCAN, and a calculation can end in one that is up to 0.1 eV per atom above the lowest, with another gap and another ranking of the magnetic orders.", "The ground state's moments on neptunium are the spins alone, without the orbital moments that spin–orbit coupling brings. The real moments on neptunium, and their order, may be quite different, or they may vanish.", "r²SCAN puts the filled 5f levels of neptunium too high and the empty ones too low, so the real gap may be much wider than r²SCAN's, as it was by 1.5 to 2 eV in our tests of three dioxides.", "With spin–orbit coupling a gap in r²SCAN is usually too narrow, so it needn't be nearer the real one than the gap without.", "r²SCAN can choose the wrong magnetic order, or give one to a crystal that really has none."], "caution": "Some of these results are doubtful; see the notes after them.", "structure": {"cell": {"a": 8.309}, "sites": [["K", "8c", 0.25, 0.25, 0.25], ["Np", "4a", 0, 0, 0], ["Hf", "4b", 0.5, 0.5, 0.5], ["O", "24e", 0.2491, 0, 0]], "relaxed_in": "r²SCAN", "starting_structure": "a calculated one from the Alexandria database"}, "values": {"electron_mass_mₑ": 4.1, "electron_density_of_states_mass_mₑ": 12, "effective_density_of_conduction_states_at_300_K_per_cm3": 1e+21, "distance_to_the_next_conduction_band_of_its_spin_eV": 0.0, "hole_mass_mₑ": "over 50", "hole_density_of_states_mass_mₑ": 40, "effective_density_of_valence_states_at_300_K_per_cm3": 6.4e+21, "distance_to_the_next_valence_band_of_its_spin_eV": 0.46}, "ground_state": {"method": "r²SCAN", "program": "dft", "energy_above_hull_meV_per_atom": 4, "magnetic_order": "antiferromagnetic"}, "notes_on_the_results": {"notes": ["Two bands of one spin meet at the conduction bottom, to within 5 meV.", "Holes: 5800 mₑ in all directions. Their density-of-states mass, with all bands and valleys, is 40.1 mₑ. At the edge's own wavevector, the next band of its spin lies 0.59 eV lower. Among the states within 0.1 eV of the edge, that vertical distance falls to about 0.46 eV.", "The gap of these bands, 2.13 eV, is well under HSE06's, 3.71, so their edges may be other states than the real ones, or have other shapes.", "The magnetic cell is twice as large as the crystal's primitive cell. That folds the bands, so the next band can be the same one, brought from another wavevector."], "on_the_method": {"known_error": "We have no test on magnets or on bands as narrow as its electrons' and holes', whose masses depend strongly on the functional, and whose real carriers often hop as small polarons."}}, "run_times": {"this_property": ["r²SCAN single point with band energies, 6 runs (20 atoms, 256 k-points, spin-polarised): from 16 s (bands at 1 k-point) to 2.1 min (bands at 320 k-points) on 16 vCPUs, summing to 6.5 min.", "BoltzTraP2, band interpolation and Boltzmann transport (20 atoms, 20 bands, 178 irreducible k-points): 9 s on 4 vCPUs (Intel Xeon).", "Together these used 1.7 vCPU-hours."]}}